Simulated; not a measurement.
{"formula": "Zr2WZn", "space_group": "P4/mmm", "property": "electric field gradients and quadrupole couplings", "method": {"name": "r²SCAN", "program": "dft", "known_error": "In our tests on 74 crystals, 83 quadrupole couplings of various elements lay typically 10% from the measured ones, and within 25% four times in five, though small ones can be far off."}, "notes": ["The gradients are for atoms at rest. Vzz is the tensor's principal value of largest size. A coupling is the size of eQVzz/h, for the isotope's tabulated quadrupole moment Q (Stone, IAEA, INDC(NDS)-0833, 2021).", "Spin–orbit coupling is left out, which can move the gradients at and beside W. In our tests it moved some heavy elements' by next to nothing, and Bi's in Bi₂Se₃ by over half.", "We haven't compared a gradient at W with measurement, so the known error doesn't cover it."], "caution": "Some of these results are doubtful; see the notes after them.", "values": {"sites": {"Zr": {"Vzz_1e21_V_per_m2": 3.43, "asymmetry": 0.0, "isotope": "91Zr", "quadrupole_coupling_size_MHz": 14.6, "highest_NQR_line_MHz": 4.38}, "W": {"Vzz_1e21_V_per_m2": 20.6, "asymmetry": 0.0}, "Zn": {"Vzz_1e21_V_per_m2": -0.83, "asymmetry": 0.0, "Vzz_axis": "along c (towards a neighbouring W)", "isotope": "67Zn", "quadrupole_coupling_size_MHz": 2.45, "highest_NQR_line_MHz": 0.736}}}, "structure": {"cell": {"a": 3.399, "c": 6.492}, "sites": [["Zr", "2g", 0, 0, 0.2423], ["W", "1c", 0.5, 0.5, 0], ["Zn", "1d", 0.5, 0.5, 0.5]], "relaxed_in": "r²SCAN", "starting_structure": "a calculated one from the Alexandria database"}, "ground_state": {"method": "r²SCAN", "program": "dft", "energy_above_hull_meV_per_atom": 131, "magnetic_order": "none"}, "notes_on_the_results": {"notes": ["At Zr and W, a coarser mesh of k-points may change the gradient by up to a quarter, or by 0.04 × 10²¹ V/m² where it is small."]}, "run_times": {"this_property": ["r²SCAN single point with electric field gradients (4 atoms, 12,696 k-points): 20 s on 16 vCPUs (Intel Xeon).", "r²SCAN single point with electric field gradients (4 atoms, 5,202 k-points): 43 s on 4 vCPUs (Intel Xeon).", "Together these used 8.2 vCPU-minutes."]}}